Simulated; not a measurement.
{"formula": "MoTe2", "space_group": "P-6m2", "property": "point defect", "of": {"defect": "I on Te's site", "site": ["Te", "2h", "1/3", "2/3", 0.0815]}, "method": {"name": "HSE06 supercell at one k-point, with the atoms held where r²SCAN+rVV10 left them after a search in PBEsol, and corrected for its size", "program": "VASP 6.6.1, with our DFT code for the band gap and the permittivities, and pydefect 0.10.1 for the correction", "known_error": "Twenty donors' levels were 0.13 eV from measured ones on average, but the eight deeper than 0.1 eV were 0.3 off and the worst 1.2."}, "notes": ["Each charge's spin was chosen in PBEsol, at a k-point that splits degenerate levels, so a higher one may be the true one. Only the nearest neighbours are listed, so longer bonds may be left out.", "The remaining notes are on the crystal's structure and ground state.", "Without spin–orbit coupling, a narrow gap in r²SCAN+rVV10 of a compound of Sb, Te, Hg or Tl can be too wide as well as too narrow."], "caution": "Some of these results are doubtful; see the notes after them.", "structure": {"cell": {"a": 3.54, "c": 22.015}, "sites": [["Mo", "1a", 0, 0, 0], ["Mo", "2h", "1/3", "2/3", 0.3222], ["Te", "2g", 0, 0, 0.2406], ["Te", "2g", 0, 0, 0.4037], ["Te", "2h", "1/3", "2/3", 0.0815]], "relaxed_in": "r²SCAN+rVV10", "starting_structure": "a calculated one from the Alexandria database"}, "values": {"host_band_gap_eV": 1.28, "stable_charges": [1, 0, -1], "transition_levels": [{"charges": "+1/0", "above_valence_band_eV": 0.88, "below_conduction_band_eV": 0.4}, {"charges": "0/-1", "above_valence_band_eV": 1.25, "below_conduction_band_eV": 0.02}]}, "ground_state": {"method": "r²SCAN+rVV10", "program": "our DFT code", "energy_above_hull_meV_per_atom": 11, "magnetic_order": "none"}, "notes_on_the_results": {"notes": ["Charges from +1 to −1 were calculated, in a supercell of 81 atoms whose images lie 10.6 Å apart. There, at one mean-value k-point, away from Γ, VASP relaxed eleven defect structures with PBEsol, and then, with r²SCAN+rVV10, the best at each charge that the defect held. A relaxation stops, often at its first step in the second functional, once it is predicted to gain under 4 meV more in the first or 8 meV in the second, and that gain is counted. One that runs out of steps may have up to 50 meV left. The size correction (after Kumagai and Oba) uses a static permittivity of 7.2 to 19.6 by axis. Of three sites it is on the one that is lowest at a charge of +1, by 0.08 and 0.08 eV in PBEsol. Its other charges were started only there, and on another site its levels may differ.", "VASP then ran HSE06 on four of the defect's structures and on the perfect cell, with the atoms held. Those are the states that were stable in r²SCAN or might become so, and the hybrid hasn't tested any other charge. The valence-band top is the perfect cell's highest level, moved by r²SCAN's step from its k-point to the true top, and the gap of 1.3 eV is HSE06's by our DFT code. These values leave out spin–orbit coupling, which narrows the ground state's gap by 0.02 eV.", "As the Fermi level rises through the gap, the defect's charge goes from +1 to 0, then −1. (+1/0) lies 0.88 eV above the valence-band top and 0.40 eV below the conduction-band bottom. (0/−1) lies 1.25 eV above the valence-band top and 0.02 eV below the conduction-band bottom.", "Counting from the valence-band top, the study from r²SCAN+rVV10's energies, in the same gap, has (+1/0) at 1.05 eV; (0/−1) at 1.24 eV.", "At a charge of +1, it has 3 Mo at 2.73 Å, where Te had 3 Mo at 2.72 Å. At a charge of 0, with one unpaired electron and 63% of the atoms' spin on two Mo, it has 3 Mo at 2.73 to 2.77 Å, where Te had 3 Mo at 2.72 Å. At a charge of −1, with two unpaired electrons and 69% of the atoms' spin on three Mo, it has 3 Mo at 2.79 to 2.82 Å, where Te had 3 Mo at 2.72 Å.", "The level (0/−1) lies so near the conduction-band bottom that the charge −1 may not be stable.", "The remaining notes are on the crystal's structure and ground state.", "The crystal lies 11 meV per atom above another structure of this formula, a measured one (COD 9009147) in space group P6_3/mmc."]}, "run_times": {"this_property": ["Our DFT code, r²SCAN single point, 2 runs (9 atoms): 6 s (49 k-points) and 12 s (242 k-points) on 4 vCPUs (AMD EPYC).", "Our DFT code, r²SCAN single point with band energies, 3 runs (9 atoms): from 11 s (128 k-points, bands at 4 k-points) to 22 s (162 k-points, bands at 75 k-points) on 4 vCPUs (AMD EPYC), summing to 47 s.", "Our DFT code, HSE06 single point with band energies (9 atoms, 128 k-points, bands at 3 k-points): 1.9 min on 16 vCPUs (AMD EPYC).", "Our DFT code, HSE06 single point (9 atoms, 128 k-points): 57 s on 16 vCPUs (AMD EPYC).", "Our DFT code, r²SCAN DFPT Γ-point phonons, permittivity and Born charges with their ground state (9 atoms, 162 k-points, further k-points of its own for the field's response): 67 s on 16 vCPUs (AMD EPYC).", "pydefect, finite-size charge corrections, 17 runs: 2 to 7 s each on 4 vCPUs, summing to 56 s.", "Its runs, timed or not, include those on the perfect crystal, and the semilocal search for the defect's structures."]}}